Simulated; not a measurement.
{"formula": "Ba2YTaO6", "space_group": "Fm-3m", "property": "the electronic and static permittivities, Born charges and optical vibrations at Γ", "method": {"name": "the dielectric response, starting from the crystal as relaxed in PBEsol", "program": "our DFT code", "run_in": "PBEsol", "as_run": ["Our DFT code calculated the response to a field and the vibrations at Γ by perturbation theory in PBEsol, for the relaxed crystal."], "by_quantity": ["birefringence: PBEsol, of the electrons alone, at long wavelengths; in size", "refractive index: PBEsol, of the electrons alone, at long wavelengths"], "in_general": "Perturbation theory gives the electronic permittivity and, except in most magnets, the Born charges. Where it can't take the ground state's functional, another stands in. Harmonic vibrations give the ions' part. Against measurements, r²SCAN's electronic permittivity was typically 5% off (HSE06's 2%), at worst 31% high or 66% low, and the top frequency 3%. Across 120 crystals, r²SCAN's static permittivity was typically 4% off below 20, and 21% above. Our DFT code gives the electrons' response and force constants. A repeat uses VASP. Our own scripts take slopes where runs give only forces or Berry phases, impose symmetry and sum rules, find the modes, and apply Gonze and Lee's formulas."}, "notes": ["Our DFT code calculated the response to a field and the vibrations at Γ by perturbation theory in PBEsol, for the relaxed crystal."], "caution": "Some of these results are doubtful; see the notes after them.", "structure": {"cell": {"a": 8.412}, "sites": [["Ba", "8c", 0.25, 0.25, 0.25], ["Y", "4a", 0, 0, 0], ["Ta", "4b", 0.5, 0.5, 0.5], ["O", "24e", 0.2635, 0, 0]], "relaxed_in": "PBEsol", "starting_structure": "a calculated one from the Materials Project"}, "values": {"electronic_permittivity": 4.68, "static_permittivity": null, "refractive_index": 2.164, "birefringence": 0, "lowest_optical_vibration_at_Γ_in_cm⁻¹": -100, "highest_vibration_at_Γ_without_the_longitudinal_shift_in_cm⁻¹": 821, "highest_vibration_at_Γ_with_the_longitudinal_shift_in_cm⁻¹": 821}, "notes_on_the_results": {"notes": ["Electronic permittivity ε∞, with the ions held: 4.68. Well below the gap and above the vibrations, the mean gives a refractive index of 2.164.", "Born charges in e, as means over directions: Ba +2.77, Y +4.72, Ta +6.68, O −2.82 (principal values −4.54, −1.96 and −1.96).", "The static permittivity is too unsure to count as a result. A vibration at Γ is imaginary, at 100i cm⁻¹, so in PBEsol the crystal would distort, unless zero-point motion or heat holds it. The ions' response holds only at a minimum. Moving the atoms along the vibration at 100i cm⁻¹ would lower the space group to I4/m, R-3 or C2/m, or further, depending on how its components are combined. As calculated, the static permittivity would be 65.2.", "Optical vibrations at Γ, without the longitudinal shift, in cm⁻¹: 100i (×3), 75* (×3), 87 (×3), 162 (×3), 193* (×3), 259* (×3), 362 (×3), 541* (×3), 584 (×2), 821. Those marked * are infrared-active. The lowest one's kinetic energy is 100% O, and the highest one's 100% O. With the field that a long polar wave brings, the polar vibrations reach 698 cm⁻¹ at most, so the highest frequency is still the 821 of one that isn't polar."], "on_the_method": {"caveats": ["The static permittivity is too unsure to count as a result. A vibration at Γ is imaginary, at 100i cm⁻¹, so in PBEsol the crystal would distort, unless zero-point motion or heat holds it."]}}, "run_times": {"this_calculation": ["Our DFT code, PBEsol DFPT Γ-point phonons, permittivity and Born charges with their ground state (10 atoms, 4×4×4 k-mesh, 4×4×4 k-mesh for the density and further k-points of its own for the field's response): 32 s on 4 vCPUs (Intel Xeon)."]}}